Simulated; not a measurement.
{"formula": "Ba2Co4O7Cl", "space_group": "P-1", "property": "Bader charges", "method": {"name": "r²SCAN+U (U = 2.3 eV on Co), with Bader's analysis of the density", "program": "our DFT code", "known_error": "In our tests on over 100 crystals, our DFT code's and VASP's mean charges of an element differed by 0.01 e in the median, and by about 0.3 e at most, in perchlorates, where our DFT code's match a calculation with all the electrons."}, "notes": ["Sites are numbered by element in the order of the structure's list, and are given only where an element's atoms differ by 0.05 e or more.", "A Bader charge is not an oxidation state: in a salt it's usually smaller, and in an alloy it also counts how the atoms share the space.", "Our own script averages the atoms' charges, and gives any maximum of the density on a bond between two like atoms of a non-metal or metalloid to those atoms.", "Electrons between the atoms, as in an electride, count as an atom's unless the density has a maximum there.", "The remaining notes are on the crystal's structure and ground state.", "r²SCAN+U can choose the wrong magnetic order, or give one to a crystal that really has none.", "With a U, an order of the d orbitals can distort a crystal far more than it really does."], "caution": "The crystal's structure or ground state is in some doubt; see the notes after the results.", "structure": {"cell": {"a": 5.725, "b": 5.74, "c": 15.554, "alpha": 79.56, "beta": 79.41, "gamma": 60.11}, "sites": [["Ba", "2i", 0.0692, 0.0708, 0.7908], ["Ba", "2i", 0.2129, 0.2102, 0.3642], ["Co", "1a", 0, 0, 0], ["Co", "1c", 0, 0.5, 0], ["Co", "1d", 0.5, 0, 0], ["Co", "1e", 0.5, 0.5, 0], ["Co", "2i", 0.2823, 0.28, 0.1552], ["Co", "2i", 0.3964, 0.3981, 0.809], ["Cl", "2i", 0.139, 0.142, 0.5803], ["O", "2i", 0.0522, 0.5899, 0.769], ["O", "2i", 0.1561, 0.1582, 0.0705], ["O", "2i", 0.1577, 0.6144, 0.0711], ["O", "2i", 0.3547, 0.3542, 0.9361], ["O", "2i", 0.3845, 0.8426, 0.9295], ["O", "2i", 0.4098, 0.9443, 0.2299], ["O", "2i", 0.4152, 0.4061, 0.2311]], "relaxed_in": "r²SCAN+U (U = 2.3 eV on Co)", "starting_structure": "a calculated one from the Materials Project"}, "values": {"mean_charges_e": {"Ba": 1.59, "Co": 1.48, "Cl": -0.85, "O": -1.18}, "charges_of_unlike_sites_e": {"Co1": 1.4, "Co2": 1.49, "Co3": 1.49, "Co4": 1.49, "Co5": 1.51, "Co6": 1.46, "O1": -1.24, "O2": -1.14, "O3": -1.14, "O4": -1.09, "O5": -1.14, "O6": -1.24, "O7": -1.24}, "mean_basin_volumes_Å3": {"Ba": 25.3, "Co": 8.1, "Cl": 37.6, "O": 11.9}}, "ground_state": {"method": "r²SCAN+U", "program": "our DFT code", "energy_above_hull_meV_per_atom": 23, "magnetic_order": "ferromagnetic", "kind_of_order_is_decided_in_this_method": false}, "notes_on_the_results": {"notes": ["The basins leave out 6% of the cell, where the density is under 0.001 electrons per bohr³.", "The remaining notes are on the crystal's structure and ground state.", "The crystal's structure is within 0.1 Å of space group R-3m.", "The crystal's relaxation began in space group R-3m with 28 atoms in the primitive cell, and didn't keep that symmetry.", "The magnetic order is undecided, since a search that included doubled cells couldn't be completed, and an order in one may lie lower.", "The ground state's Fermi level lies about 0.1 eV above a gap of about 0.5 eV, with 1 electron between them for every 28 atoms, and about 0.1 eV below a gap of about 1.5 eV, with 1 hole between them for every 28 atoms. A functional without exact exchange, or a high symmetry, can spread out a carrier that the real crystal traps.", "The crystal comes out as a metal with its U, which suits insulators: a U favours moments, and an order of charges or orbitals that would open a gap can be missed."]}, "run_times": {"this_property": ["Our DFT code, r²SCAN+U single point with Bader charges (28 atoms, 252 k-points, spin-polarised): 9.4 min on 16 vCPUs (AMD EPYC)."]}}